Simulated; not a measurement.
{"formula": "Sr2RhGa2", "space_group": "C2/m", "property": "plasma frequency and Fermi velocity", "method": {"name": "r²SCAN", "program": "The DFT code and BoltzTraP2 26.3.1", "known_error": "In our tests on 28 metals, its plasma frequencies missed the measured ones by 13% in the median and were mostly too high, most of all in the magnets Fe and FeSn, at 1.7 and 2.6 times the measured."}, "notes": ["BoltzTraP2 interpolated the bands from 713 irreducible k-points. The sums over the Fermi surface are at 300 K, without spin–orbit coupling. The plasma frequency is Drude's, unscreened. All electrons are taken to have one mean free path λ, which isn't calculated. Correlations that make electrons heavier are left out."], "values": {"plasma_frequency_eV": 2.92, "rms_fermi_velocity_1e5_m_per_s": 3.95, "resistivity_times_mean_free_path_1e-16_ohm_m2": 24.9, "lowest_plasma_frequency_eV": 1.61, "highest_plasma_frequency_eV": 3.98, "resistivity_times_mean_free_path_along_best_axis_1e-16_ohm_m2": 14.7, "resistivity_times_mean_free_path_along_worst_axis_1e-16_ohm_m2": 66.2}, "structure": {"cell": {"a": 11.798, "b": 4.339, "c": 11.298, "beta": 117.24}, "sites": [["Sr", "4i", 0.0054, 0, 0.1623], ["Sr", "4i", 0.1937, 0, 0.6168], ["Rh", "4i", 0.2944, 0, 0.1566], ["Ga", "4i", 0.3109, 0, 0.9401], ["Ga", "4i", 0.4973, 0, 0.6216]], "relaxed_in": "r²SCAN", "starting_structure": "a calculated one from the Alexandria database"}, "ground_state": {"method": "r²SCAN", "program": "dft", "energy_above_hull_meV_per_atom": 64, "magnetic_order": "none"}, "notes_on_the_results": {"notes": ["The plasma frequency is 3.98 eV along b, 2.67 at 12° from c and 1.61 at 12° from the normal to the bc plane, with a root mean square of 2.92. On their own k-mesh, these sums have 0.54 states per eV and atom at the Fermi level.", "The resistivity times λ is 14.7 × 10⁻¹⁶ Ω m² along b, 26.7 at 10° from c and 66.2 at 10° from the normal to the bc plane, with a harmonic mean of 24.9."]}, "run_times": {"this_property": ["r²SCAN single point with band energies, 5 runs (10 atoms, 200 k-points): from 18 s (bands at 112 k-points) to 26 s (bands at 713 k-points) on 16 vCPUs (AMD EPYC), summing to 1.9 min.", "BoltzTraP2, band interpolation and Boltzmann transport, 3 runs (10 atoms, 7 bands): from 3 s (112 irreducible k-points) to 4 s (713 irreducible k-points) on 4 vCPUs (AMD EPYC), summing to 11 s.", "Together these used 30 vCPU-minutes."]}}